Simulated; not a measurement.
{"formula": "RbBC4N4", "space_group": "I4_1/a", "property": "relaxed structure and formation energy", "method": {"name": "r²SCAN", "program": "dft", "known_error": "On compounds other than oxides and halides in our tests, it missed measured formation enthalpies by 0.06 eV per atom and volumes by 1.6% on average. Its competing phases and elements may have used any of our builds. Put on one zero, their energies agreed within 0.13 meV per atom in nine of ten, but about one magnetic run in fifty ended in another state."}, "notes": ["A learned potential took the relaxation's first steps, and DFT finished it. No distortion of lower symmetry was looked for, except any that an order of spins or orbitals brings, so the crystal may be unstable against one.", "The hull is built from a list of measured and predicted phases of these elements, in the same method. Most of those were relaxed by a learned potential and then loosely by DFT, which in a few left the potential's cell as it was.", "Our list of phases has no other structure of this formula, so none was compared.", "The gap in r²SCAN is typically 20 to 30% too narrow, by our tests."], "values": {"formation_energy_eV_per_atom": -0.033, "energy_above_hull_meV_per_atom": 393, "cohesive_energy_eV_per_atom": 5.69, "band_gap_eV": 6.71, "gap_is_direct": false, "least_direct_gap_eV": 6.75, "density_g_per_cm3": 1.79, "volume_Å3_per_atom": 18.55, "magnetic_order": "none", "dimensions_of_bonding": 3, "is_polar": false, "nearest_neighbours_Å": {"C–N": 1.15, "B–C": 1.59, "Rb–N": 3.06}, "neighbours": {"Rb": "8 N (4 at 3.06 and 4 at 3.19 Å)", "B": "4 C at 1.59 Å", "C": "1 N at 1.15 Å and 1 B at 1.59 Å (N–C–B 178°)", "N": "1 C at 1.15 Å and 2 Rb at 3.06 and 3.19 Å"}, "lowest_mixture_of_other_formulas": [{"formula": "RbC2N3", "space_group": "P2_1/c", "share_of_atoms": 0.6, "formation_energy_eV_per_atom": -0.251, "structure_is_from": "the Materials Project"}, {"formula": "BN", "space_group": "P6_3/mmc", "share_of_atoms": 0.2, "formation_energy_eV_per_atom": -1.379, "structure_is_from": "the Materials Project"}, {"formula": "C", "share_of_atoms": 0.2}], "energy_above_that_mixture_meV_per_atom": 393}, "measured": ["Measured at an unlisted temperature: a = 7.135 Å and c = 14.820 Å (Inorganic Chemistry, 2005; COD 4308589). The relaxed volume is 1.7% smaller. In the measured cell, the relaxed fractional coordinates put every atom within 0.07 Å of its measured place.", "Measured: density 1.764 g/cm³ (tetragonal, calculated from X-ray cell)."], "structure": {"origin_choice": 2, "cell": {"a": 7.118, "c": 14.642}, "sites": [["Rb", "4a", 0, 0.25, 0.125], ["B", "4b", 0, 0.25, 0.625], ["C", "16f", 0.109, 0.1023, 0.6863], ["N", "16f", 0.1902, 0.493, 0.2709]], "relaxed_in": "r²SCAN", "before_relaxation": {"source": "a measured one from the Crystallography Open Database", "space_group": "I4_1/a", "origin_choice": 2, "cell": {"a": 7.135, "c": 14.82}, "sites": [["Rb", "4a", 0, 0.25, 0.125], ["B", "4b", 0, 0.25, 0.625], ["C", "16f", 0.105, 0.0995, 0.6859], ["N", "16f", 0.182, 0.4904, 0.2723]]}}, "notes_on_the_results": {"notes": ["The formation energy is relative to bcc Rb, α-rhombohedral B, graphite and N₂ molecules.", "No moments survive from a start with parallel spins.", "The band gap is indirect, from the zone-boundary point k = (0, 0, 1) to a point near k = (0.03, 0.5, 0). The least direct gap lies at a point near k = (0.02, 0.53, 0). Here k is in the reciprocal axes of the conventional cell."]}, "run_times": {"relaxation_and_ground_state": ["The learned potential PET-MAD, first guess at the structure, which DFT may not use (20 atoms): 10 s on 4 vCPUs (Intel Xeon).", "r²SCAN single point, 2 runs (20 atoms): 9 s (32 k-points, spin-polarised) and 18 s (128 k-points) on 4 vCPUs.", "r²SCAN relaxation (20 atoms, 32 k-points, 5 steps): 13 s on 4 vCPUs (Intel Xeon Platinum 8259CL).", "r²SCAN single point with band energies, 2 runs (20 atoms, 32 k-points): 6 s (bands at 24 k-points) and 7 s (bands at 14 k-points) on 4 vCPUs (AMD EPYC).", "Together these used 4.2 vCPU-minutes."]}}